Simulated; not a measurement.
{"formula": "Rb2Nd2HfS6", "space_group": "C2/m", "property": "effective masses", "method": {"name": "r²SCAN+rVV10 without spin–orbit coupling or phonons, as the bare bands' conductivity masses, averaged over each edge's carriers at 300 K", "program": "Our DFT code and BoltzTraP2 26.3.1", "known_error": "We have no test with 4f electrons in the core, and in our tests against HSE06 with spin–orbit coupling, r²SCAN's mean masses were 8% off for the electrons of 12 semiconductors and 13% off for the holes of nine, which were mostly too light."}, "notes": ["A carrier's mass is the harmonic mean over directions.", "The distance to the next band is the least at one k-point, among the states within 0.1 eV of the edge.", "Real 4f levels, which are left out, can lie within the gap, and then take the place of a band edge.", "Coordinates of k are in the reciprocal axes of the conventional cell.", "The remaining notes are on the crystal's structure and ground state.", "Nd is calculated as trivalent, with its 4f electrons held in the core, so their moment and levels are left out. Its PAW file is pslibrary's, regenerated with an added f projector that was set by agreement with VASP.", "The gap in r²SCAN+rVV10 is usually too narrow, but the 4f levels that are left out, above all Pr's and Tb's, can really lie inside a wide gap, and make the real one narrower still.", "The ground state's values with spin–orbit coupling are our DFT code's without it, plus the changes that VASP finds in r²SCAN, since our DFT code can't add it with our PAW files that hold 4f electrons in the core."], "values": {"electron_mass_mₑ": 0.75, "electron_masses_by_direction_mₑ": {"along b": 0.41, "at 14° from [101]": 0.92, "at 5° from [10−1]": 2.1}, "electron_density_of_states_mass_mₑ": 0.94, "effective_density_of_conduction_states_at_300_K_per_cm3": 2.3e+19, "conduction_bottom_at": "zone-boundary point k = (0, 1, 0)", "distance_to_the_next_conduction_band_eV": 0.25, "hole_mass_mₑ": 1.0, "hole_masses_by_direction_mₑ": {"along b": 0.62, "along a": 0.77, "normal to the ab plane": 16}, "hole_density_of_states_mass_mₑ": 1.9, "effective_density_of_valence_states_at_300_K_per_cm3": 6.7e+19, "valence_top_at": "Γ", "distance_to_the_next_valence_band_eV": 0.0}, "structure": {"cell": {"a": 6.99, "b": 11.958, "c": 8.098, "beta": 107.28}, "sites": [["Rb", "4g", 0, 0.1724, 0], ["Nd", "4h", 0, 0.3338, 0.5], ["Hf", "2c", 0, 0, 0.5], ["S", "4i", 0.2371, 0, 0.3106], ["S", "8j", 0.2189, 0.1532, 0.6907]], "relaxed_in": "r²SCAN+rVV10", "starting_structure": "a calculated one from the Alexandria database"}, "ground_state": {"method": "r²SCAN+rVV10", "program": "our DFT code", "energy_above_hull_meV_per_atom": 28, "magnetic_order_without_4f_moments": "none"}, "run_times": {"this_property": ["Our DFT code, r²SCAN+rVV10 single point with band energies, 6 runs (11 atoms, 30 k-points): from 10 s (bands at 55 k-points) to 28 s (bands at 298 k-points) on 16 vCPUs (Intel Xeon), summing to 1.8 min.", "BoltzTraP2, band interpolation and Boltzmann transport (11 atoms, 6 bands, 649 irreducible k-points): 40 s on 4 vCPUs (AMD EPYC).", "Together these used 32 vCPU-minutes."]}}